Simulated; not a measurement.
{"formula": "Ti2NbMn", "space_group": "P4/mmm", "property": "Bader charges", "method": {"name": "r²SCAN, with Bader's analysis of the density", "program": "our DFT code", "known_error": "In our tests on over 100 crystals, our DFT code's and VASP's mean charges of an element differed by 0.01 e in the median, and by about 0.3 e at most, in perchlorates, where our DFT code's match a calculation with all the electrons."}, "notes": ["A Bader charge is not an oxidation state: in a salt it's usually smaller, and in an alloy it also counts how the atoms share the space.", "Our own script averages the atoms' charges, and gives any maximum of the density on a bond between two like atoms of a non-metal or metalloid to those atoms.", "Electrons between the atoms, as in an electride, count as an atom's unless the density has a maximum there."], "values": {"mean_charges_e": {"Ti": 1.03, "Nb": -0.61, "Mn": -1.45}, "mean_basin_volumes_Å3": {"Ti": 11.0, "Nb": 22.0, "Mn": 17.4}}, "structure": {"cell": {"a": 2.985, "c": 6.897}, "sites": [["Ti", "2g", 0, 0, 0.2941], ["Nb", "1c", 0.5, 0.5, 0], ["Mn", "1d", 0.5, 0.5, 0.5]], "relaxed_in": "r²SCAN", "starting_structure": "a calculated one from the Alexandria database"}, "ground_state": {"method": "r²SCAN", "program": "our DFT code", "energy_above_hull_meV_per_atom": 32, "magnetic_order": "none"}, "run_times": {"this_property": ["Our DFT code, r²SCAN single point with Bader charges (4 atoms, 3,388 k-points): 24 s on 4 vCPUs (AMD EPYC)."]}}